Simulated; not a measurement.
{"formula": "TlEuPS4", "space_group": "Pnma", "property": "band gap and magnetic moments under pressure", "method": {"name": "r²SCAN+rVV10, from cells of slightly less and more volume with the shape and atoms relaxed, at 0 K", "program": "dft", "known_error": "In our tests of r²SCAN on nine mostly stiff crystals without moments, the gap's dE/d ln V was on average 1.0 eV from the measured one and its dE/dP 7 meV per GPa, though a soft crystal's error per GPa can be many times that, and those tests say nothing of a magnet's slopes."}, "notes": ["The remaining notes are on the crystal's structure and ground state.", "r²SCAN can make the volume of a compound of divalent Eu 5% too small.", "r²SCAN puts europium's filled 4f states too high, so the real gap may be much wider than r²SCAN's.", "With spin–orbit coupling a gap in r²SCAN+rVV10 is usually too narrow, so it needn't be nearer the real one than the gap without.", "r²SCAN+rVV10 can choose the wrong magnetic order, or give one to a crystal that really has none."], "caution": "Some of these results are doubtful; see the notes after them.", "structure": {"cell": {"a": 12.06, "b": 6.542, "c": 8.688}, "sites": [["Tl", "4c", 0.1013, 0.25, 0.1274], ["Eu", "4c", 0.1415, 0.25, 0.6077], ["P", "4c", 0.3475, 0.25, 0.8766], ["S", "4c", 0.4343, 0.25, 0.0787], ["S", "4c", 0.4474, 0.25, 0.6875], ["S", "8d", 0.2451, -0.0001, 0.8665]], "relaxed_in": "r²SCAN+rVV10", "starting_structure": "a calculated one from the Materials Project"}, "values": {"gap_slope_with_pressure_meV_per_GPa": -43.6, "gap_slope_with_log_volume_eV": 1.23, "least_direct_gap_slope_with_log_volume_eV": 1.25, "log_moment_slope_with_log_volume": 0.04, "hydrostatic_bulk_modulus_GPa": 28.1}, "ground_state": {"method": "r²SCAN+rVV10", "program": "dft", "energy_above_hull_meV_per_atom": 0, "band_gap_eV": 0.1, "band_gap_with_spin_orbit_eV": 0.0, "magnetic_order": "antiferromagnetic", "kind_of_order_is_decided_in_this_method": false}, "notes_on_the_results": {"notes": ["With 1% less and more volume (steps of 0.01 in ln V), and the shape and atoms relaxed, in the same magnetic order, the pressure changes by +0.29 and −0.28 GPa, which is a bulk modulus of 28.1 GPa. Each 1% of volume changes a by 0.73%, b by 0.24% and c by 0.02%.", "The r²SCAN+rVV10 gap changes by −11 meV when squeezed and by +13 meV when stretched, so dE/d ln V is 1.23 eV and dE/dP is −43.6 meV per GPa.", "The gap stays direct, so the least direct gap has nearly the same slope.", "The integral of the spin density's size, which is 1.01 μB per atom, changes by −0.04% when squeezed and by +0.04% when stretched, so d ln m/d ln V is 0.04.", "Spin–orbit coupling closes the gap in r²SCAN+rVV10, so these values, which leave it out, may be far off.", "The remaining notes are on the crystal's structure and ground state.", "The magnetic order is undecided, since the lowest states are too close to rank with confidence."]}, "run_times": {"this_property": ["r²SCAN+rVV10 relaxation in a fixed cell, 8 runs (28 atoms, 72 k-points, spin-polarised): from 49 s (1 step) to 3.2 min (5 steps) on 16 vCPUs (AMD EPYC), summing to 14 min.", "r²SCAN+rVV10 single point with band energies, 3 runs (28 atoms, 72 k-points, spin-polarised): from 76 s (bands at 64 k-points) to 2.2 min (bands at 87 k-points) on 16 vCPUs (AMD EPYC), summing to 5.2 min.", "Together these used 5.2 vCPU-hours."]}}